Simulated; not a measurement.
{"formula": "Sc5BSe4", "space_group": "I4/m", "property": "optical response and colour of a metal", "method": {"name": "r²SCAN", "program": "dft", "known_error": "In our tests on 21 metals, its reflectance near 633 nm missed the measured one by 4 percentage points in the median, but by 19 to 28 in copper, TiN and AuAl₂, and in an earlier test by 38 in VN."}, "notes": ["The spectrum is that of independent particles, without local fields or spin–orbit coupling. The free electrons' damping isn't calculated, but taken as 0.1 eV. The transitions between bands are smeared by 0.1 eV, and their lifetimes, which would smooth peaks and dips, are left out.", "A reflectance is a flat surface's at normal incidence, and the colour is that of its mirror reflection in daylight. They and ε are means over polarisations. The film is free-standing and has that mean ε, and the sunlight is AM1.5G. The sphere is far smaller than the wavelength, and a value for a range is a mean over photon energy. The dip is the lowest clear local minimum from 390 to 750 nm, and its place is only rough.", "The lowest plasmon is taken as the first energy at which ε₁ rises through zero with an ε₂ under 2, or under 5 if that zero is sharp. The strongest peak of energy loss can lie far higher."], "structure": {"cell": {"a": 8.534, "c": 5.348}, "sites": [["Sc", "2a", 0, 0, 0], ["Sc", "8h", 0.2375, 0.4103, 0], ["B", "2b", 0, 0, 0.5], ["Se", "8h", 0.0937, 0.696, 0]], "relaxed_in": "r²SCAN", "starting_structure": "a calculated one from the Alexandria database"}, "values": {"unscreened_plasma_energy_of_free_electrons_eV": 3.6, "least_unscreened_plasma_energy_over_polarisations_eV": 3.35, "polarisation_of_plasmon_and_onset": "along c", "lowest_plasmon_eV": 1.2, "interband_onset_eV": null, "width_of_clear_window_above_plasmon_eV": 0.0, "reflectance_percent": {"450 nm": 29, "550 nm": 30, "633 nm": 31, "650 nm": 32}, "permittivity_at_633_nm": {"ε1": 5.0, "ε2": 7.7}, "dip_in_reflectance": {"wavelength_nm": 410, "reflectance_percent": 25}, "interband_ε2": {"0.5 eV": 13, "0.75 eV": 3.0, "1 eV": 2.7, "1.25 eV": 2.2, "1.5 eV": 4.8, "2 eV": 7.4, "3 eV": 5.3, "5 eV": 7.3}, "colour_CIELAB": {"L*": 62, "a*": 0, "b*": 2, "C*": 2}, "sunlight_absorbed_by_an_opaque_piece_percent": 63, "daylight_through_a_10_nm_film_percent": 49, "width_of_hyperbolic_range_eV": 0.0, "absorption_of_a_small_sphere_in_water_um2_per_um3": {"400 to 700 nm": 15, "700 to 1350 nm": 12}, "mean_interband_ε2_from_800_to_2500_nm": 3.7}, "ground_state": {"method": "r²SCAN", "program": "dft", "energy_above_hull_meV_per_atom": 26, "magnetic_order": "none"}, "notes_on_the_results": {"notes": ["The free electrons' plasma energy is 3.60 eV (3.3 across c and 4.1 along c). The plasmon is given for light polarised along c, where the crystal conducts best. With the transitions between bands, the lowest plasmon lies at 1.20 eV, where that polarisation's ε₁ rises through zero and ε₂, with the free electrons' part, is 2.3. With such a loss a zero counts only if its width is under a fifth of its energy, and this one's width is 0.14 eV, which depends on the assumed damping. By axis, the lowest plasmons are: none under 8 eV (a zero at 1.13 eV is too damped) across c and 1.20 eV along c.", "Up to 8 eV, the mean ε₂ of the transitions between bands has local peaks of 8.6 at 1.8 eV and 9.1 at 4.6 eV. For light polarised along c, the ε₂ of the transitions between bands is already over 1 at 0.3 eV, the lowest energy that is looked at, so no onset is given. It is over 1 at the plasmon, so no clear window, in which it would stay under 1, opens there.", "At 633 nm, depending on the polarisation, it reflects 33% across c and 28% along c, a contrast of 5 points.", "Between 0.5 and 5 eV, a small sphere of it in water absorbs with its most prominent peak at 1.09 eV, where its cross-section for each volume is 31 μm² per μm³ and ε is −3.7 + 2.3i for the polarisation that absorbs most. By 5 eV that cross-section has risen further, to 41. The sphere's plasmon needs ε₁ near −3.5 and a small ε₂.", "From 7.04 eV to 7.24 eV, ε₁ is negative for one polarisation and positive for another, and that is the widest of several such stretches. But to count as hyperbolic it has to be larger in size than ε₂ in both, and no such range is 0.05 eV wide. Within that stretch it comes nearest at 7.16 eV, where ε is −0.43 + 6.1i across c and 0.50 + 7.0i along c."]}, "run_times": {"this_property": ["r²SCAN single point with independent-particle optics (10 atoms, 320 k-points, 80-point k-mesh for the optics, 146 bands, k·p interpolation between the k-points): 78 s on 4 vCPUs (AMD EPYC)."]}}